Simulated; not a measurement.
{"formula": "InSn2SbSe5", "space_group": "Cmc2_1", "property": "spin–orbit splittings at the band edges", "method": {"name": "r²SCAN with spin–orbit coupling", "program": "dft", "known_error": "In our tests on 11 semiconductors with no atom heavier than tellurium, r²SCAN's split-off energies were typically 5% under the measured ones (in Carrier and Wei, arXiv:cond-mat/0403409), while its gaps are usually too narrow, and its spin splittings have had only one test against measurement (Sakano et al., arXiv:1205.3005)."}, "notes": ["The bands, and so the gap, were made self-consistent with spin–orbit coupling, with no atom moved.", "Coordinates of k are in the reciprocal axes of the conventional cell.", "The remaining notes are on the crystal's structure and ground state.", "Without spin–orbit coupling, a narrow gap in r²SCAN+rVV10 of a compound of Sb, Te, Hg or Tl can be too wide as well as too narrow."], "structure": {"cell": {"a": 4.057, "b": 18.187, "c": 13.382}, "sites": [["In", "4a", 0, 0.0471, 0], ["Sn", "4a", 0, 0.3632, 0.2362], ["Sn", "4a", 0, 0.3738, 0.8816], ["Sb", "4a", 0, 0.298, 0.5951], ["Se", "4a", 0, 0.0228, 0.3354], ["Se", "4a", 0, 0.1484, 0.5915], ["Se", "4a", 0, 0.1882, 0.948], ["Se", "4a", 0, 0.2075, 0.2506], ["Se", "4a", 0, 0.4678, 0.6184]], "relaxed_in": "r²SCAN+rVV10", "starting_structure": "a calculated one from the Alexandria database"}, "values": {"r²SCAN_gap_without_the_coupling_eV": 0.97, "r²SCAN_gap_with_the_coupling_eV": 0.88, "valence_top_at": "near k = (0.07, 1, 0.01)", "conduction_bottom_at": "Γ", "valence_spin_splitting_meV": 57, "conduction_spin_splitting_meV": 0, "conduction_spin_splitting_coefficient_α_eV_Å": 0.21}, "ground_state": {"method": "r²SCAN+rVV10", "program": "dft", "energy_above_hull_meV_per_atom": 39, "magnetic_order": "none"}, "notes_on_the_results": {"notes": ["Without the coupling, neither edge is a threefold level that lies clear of the other bands, so no split-off energy is given.", "Spins at the valence edge: the band's two branches lie 57 meV apart. The edge lies 0.116 Å⁻¹ from the zone-boundary point k = (0, 1, 0), where time reversal makes them meet, and 107 meV higher than the band there. That is more than the splitting, so the edge has been moved by something else, and no linear coefficient describes it. Close to that point the band's branches part by 2αk, with α of 0.46 eV Å along [1 0 0], 0.22 along [0 1 0], and next to nothing at right angles to both, which doesn't count as the edge's.", "Spins at the conduction edge: the band's two branches lie within 1 meV of each other. Near Γ they part by 2αk, with a linear coefficient α of 0.21 eV Å along [1 0 0] and next to nothing across it. The spins keep mostly to one axis, along [0 1 0]. Their component along it makes up 99% of their squared length, with each direction of k weighted by its splitting squared. Rashba's pattern makes up 41% of the spins' squared length, with the same weights."]}, "run_times": {"this_property": ["r²SCAN single point, 2 runs (18 atoms): 19 s (20 k-points) and 43 s (80 k-points) on 4 vCPUs (AMD EPYC).", "r²SCAN single point with band energies, 2 runs (18 atoms, 20 k-points): 21 s (bands at 51 k-points) and 24 s (bands at 55 k-points) on 16 vCPUs (AMD EPYC).", "r²SCAN single point with band energies, 4 runs (18 atoms, 20 k-points): from 29 s (bands at 10 k-points) to 45 s (bands at 21 k-points) on 4 vCPUs (AMD EPYC), summing to 2.5 min.", "r²SCAN+SOC single point with band energies (18 atoms, 20 k-points, with a search for the band edges over many further k-points): 2.2 min on 16 vCPUs (AMD EPYC).", "Together these used 62 vCPU-minutes."]}}